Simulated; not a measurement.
{"formula": "BaNiF4", "space_group": "Cmc2_1", "property": "relaxed structure and ground state", "method": {"name": "BLYP", "program": "dft", "in_general": "The crystal is relaxed with density functional theory in a plane-wave PAW code, using BLYP, a GGA functional, with spin. DFT starts from a learned potential's guess (PET-MAD or PET-OMat) where that lies near the starting structure, and from the starting structure too where the guess goes far. A few collinear magnetic orders are tried wherever a moment survives, and the relaxation keeps the starting symmetry unless such an order lowers it. All this is at 0 K, for perfectly ordered crystals, without zero-point energy, spin–orbit coupling, a Hubbard U or long-range dispersion forces."}, "values": {"volume_Å3_per_atom": 15.73, "density_g_per_cm3": 4.79, "formation_energy_eV_per_atom": -2.953, "band_gap_eV": 1.67, "least_direct_gap_eV": 1.67, "magnetic_order": "antiferromagnetic", "net_spin_moment_μB_per_formula_unit": 0.0, "largest_atomic_spin_moment_μB": 1.59}, "structure": {"cell": {"a": 4.231, "b": 15.007, "c": 5.945}, "sites": [["Ba", "4a", 0, 0.1483, 0], ["Ni", "4a", 0, 0.4143, 0.0429], ["F", "4a", 0, 0.0813, 0.5523], ["F", "4a", 0, 0.3028, 0.2336], ["F", "4a", 0, 0.3382, 0.7677], ["F", "4a", 0, 0.4725, 0.3607]], "relaxed_in": "BLYP", "starting_structure": "a measured one from the Crystallography Open Database", "before_relaxation": {"space_group": "Cmc2_1", "cell": {"a": 4.159, "b": 14.492, "c": 5.808}, "sites": [["Ba", "4a", 0, 0.1458, 0], ["Ni", "4a", 0, 0.4122, 0.0363], ["F", "4a", 0, 0.0798, 0.5411], ["F", "4a", 0, 0.302, 0.2384], ["F", "4a", 0, 0.3329, 0.7665], ["F", "4a", 0, 0.4757, 0.3497]]}}, "measured": ["Measured at an unlisted temperature: a = 4.159 Å, b = 14.492 Å and c = 5.808 Å (Kim et al., Journal of the American Chemical Society, 2010; COD 4103705). The relaxed volume is 7.8% larger. In the measured cell, the relaxed fractional coordinates put every atom within 0.08 Å of its measured place."], "notes_on_the_results": {"notes": ["Relaxed BaNiF₄: space group Cmc2_1, 12 atoms in the primitive cell, 15.73 Å³ per atom, 4.79 g/cm³", "Neighbours: Ba has 11 F at 2.66 to 3.46 Å [2 more F at 4.00 Å]. Ni has 6 F at 2.00 to 2.12 Å [NiF₆ octahedron, angles 81 to 98°]. F1 has 2 Ni at 2.12 Å (175° apart) and 3 Ba (1 at 2.84, 1 at 3.43 and 1 at 3.46 Å). F2 has 1 Ni at 2.02 Å and 3 Ba (1 at 2.70 and 2 at 2.74 Å). F3 has 1 Ni at 2.00 Å and 3 Ba (2 at 2.66 and 1 at 3.17 Å). F4 has 2 Ni at 2.02 and 2.08 Å (147° apart) and 2 Ba at 2.91 Å. The shortest Ba–Ni distance is 3.57 Å and Ni–Ni 3.93 Å.", "Formation energy: −2.953 eV per atom, from bcc Ba (space group Im-3m), ferromagnetic fcc Ni (space group Fm-3m) and F₂ molecules.", "Magnetism: antiferromagnetic, with no net moment. Spins are opposed in all of the Ni–Ni pairs at 3.93 Å and in all at 4.23 Å. The spins form alternating (112) layers, 2.4 Å apart. The pairs that F bridges at over 140° are Ni–F–Ni at 3.93 Å (147°) and 4.23 Å (175°), all opposed. The moments within atomic spheres, whose radii are about 0.4 of each atom's shortest bond and so grow with it, are Ni ±1.59, F2 ±0.05, F3 ±0.05 μB.", "This is the lowest state found from nine collinear starts. On the structure relaxed from parallel spins, rougher runs with fewer k-points give the states these energies in meV per Ni, by the share of Ni–Ni pairs that are opposed: this order (all at 3.93 Å, all at 4.24 Å and half at 6.15 Å), −67; half at 3.93 Å, all at 4.24 Å and half at 6.15 Å, −59; none at 3.93 Å, all at 4.24 Å and half at 6.15 Å, −50; all at 3.93 Å, none at 4.24 Å and none at 6.15 Å, −19.6; parallel, 0. With each relaxed and with the full k-points, this state lies 72 meV per Ni below parallel spins. The list leaves out further states, from −19.6 up.", "Band gap (BLYP): 1.67 eV, direct. That is in the zone of the magnetic cell, which is twice as large as the crystal's primitive cell and folds its bands."]}, "run_times": {"this_calculation": ["BLYP single point, 13 runs: from 9 s (12 atoms, 40 k-points, spin-polarised, light settings) to 43 s (24 atoms, 20 k-points, spin-polarised, light settings) on 4 vCPUs, summing to 4.0 min.", "BLYP single point (24 atoms, 120 k-points, spin-polarised): 20 s on 16 vCPUs (AMD EPYC).", "BLYP relaxation (12 atoms, 48 k-points, spin-polarised, 7 steps): 49 s on 4 vCPUs (Intel Xeon).", "BLYP relaxation (24 atoms, 24 k-points, spin-polarised, 5 steps): 13 s on 16 vCPUs (Intel Xeon).", "BLYP single point with band energies, 2 runs (24 atoms, 120 k-points, spin-polarised): 38 s (bands at 47 k-points) and 80 s (bands at 84 k-points) on 16 vCPUs.", "Together these used 59 vCPU-minutes."]}}